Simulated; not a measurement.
{"formula": "CsZnAcF6", "space_group": "Imma", "property": "orbital make-up of the electronic states", "method": {"name": "r²SCAN, with Löwdin's projections of the states", "program": "our DFT code", "known_error": "In our tests on 61 crystals, our DFT code and VASP agreed within 0.05 eV on a centre and 1 point on a share nine times in ten, but another choice of orbitals often changes a share by 10 to 60% of itself, and typically moves a centre by 0.1 eV, or by 0.3 for an early metal's d and 0.7 for a metal's p."}, "notes": ["Our DFT code projects the states on free atoms' orbitals, made orthogonal by Löwdin's method, and our own script averages over energy, so counts and shares are approximate.", "A shell's centre is the mean energy of the middle 80% of its filled states, over all its element's atoms, and its marks are the means around their 10% and 90% points. Its count includes its share of the bonds, so a formally empty shell has one too.", "What a shell has below the lowest energy that is counted, as in the 2s bands of N, O and F, is left out, so its count can be short.", "In our tests against measurement (in arXiv:1505.05245 and arXiv:2007.11150), r²SCAN put the d states of Zn and Cd 1.6 to 3.2 eV too high.", "Energies are from the valence-band top, and states are counted down to −12 eV, or −17 for Cs 5p and Zn 3d. A shell may have gaps between its marks, so its centre is a mean and needn't be a level. Weight in a distant band can pull a mark far out, and the centre too.", "The shares of the highest filled and the lowest empty state are means over any states that are degenerate with them. Those within 0.3 eV can differ, since a flatter band nearby can outweigh that state.", "The empty d shell of Cs isn't projected on, so the other atoms' shares take in part of that weight.", "The d shell of Ac is wide enough to take in part of the neighbours' states, so its weight in the filled states can be too high.", "The f shell of Ac is empty in the free atom, so its count is mixed in from other states, and its weight in the filled states depends much on the projection.", "These states are calculated without spin–orbit coupling, which would split Cs 5p.", "The remaining notes are on the crystal's structure and ground state.", "The gap of a halide in r²SCAN is typically 25 to 35% too narrow, by our tests."], "caution": "Some of these results are doubtful; see the notes after them.", "values": {"filled_shells": {"Cs 5p": {"electrons_per_atom": 5.9, "centre_eV": -5.49, "lower_mark_eV": -5.6, "upper_mark_eV": -4.2}, "Zn 3d": {"electrons_per_atom": 10.0, "centre_eV": -2.99, "lower_mark_eV": -4.3, "upper_mark_eV": -0.8}, "Ac 6d": {"electrons_per_atom": 0.8, "centre_eV": -3.19, "lower_mark_eV": -4.9, "upper_mark_eV": -1.7}, "Ac 5f": {"electrons_per_atom": 0.4, "centre_eV": -2.73, "lower_mark_eV": -5.0, "upper_mark_eV": -1.4}, "F 2p": {"electrons_per_atom": 5.7, "centre_eV": -2.43, "lower_mark_eV": -4.3, "upper_mark_eV": -1.2}}, "shares_within_0.3_eV_of_the_valence_band_top_percent": {"F 2p": 64, "Zn 3d": 34, "the rest": 1}, "shares_within_0.3_eV_of_the_conduction_band_bottom_percent": {"F 2p": 3, "Ac 6d": 1, "the rest": 96}, "shares_of_the_highest_filled_state_percent": {"F 2p": 66, "Zn 3d": 33, "Ac 5f": 1, "the rest": 1}, "shares_of_the_lowest_empty_state_percent": {"F 2p": 2, "Ac 6d": 1, "the rest": 97}}, "structure": {"cell": {"a": 7.666, "b": 8.315, "c": 10.353}, "sites": [["Cs", "4e", 0, 0.25, 0.5818], ["Zn", "4c", 0.25, 0.25, 0.25], ["Ac", "4a", 0, 0, 0], ["F", "4e", 0, 0.25, 0.1681], ["F", "4e", 0, 0.25, 0.8762], ["F", "16j", 0.2263, 0.0749, 0.3828]], "relaxed_in": "r²SCAN", "starting_structure": "a calculated one from the Alexandria database"}, "ground_state": {"method": "r²SCAN", "program": "our DFT code", "energy_above_hull_meV_per_atom": 87, "magnetic_order": "none"}, "notes_on_the_results": {"notes": ["The highest energy at which Cs 5p holds most of the states is −5.21 eV, with no empty range between that and the next filled states.", "The rest of the states lies in shells that aren't named, such as most elements' outer s, or in no orbital, as between the atoms. At the conduction-band bottom it is so large that the named shells are a poor description. Most metals' empty p shells aren't projected on, so their neighbours' counts and shares take in part of that weight."]}, "run_times": {"this_property": ["Our DFT code, r²SCAN single point with density of states (18 atoms, 5×5×5 k-mesh, 10×10×10 k-mesh for the density of states): 95 s on 16 vCPUs (Intel Xeon)."]}}